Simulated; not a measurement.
{"formula": "CsCl", "space_group": "Pm-3m", "property": "the electronic and static permittivities, Born charges and optical vibrations at Γ", "method": {"name": "the dielectric response, starting from the crystal as relaxed in HSE06+D3", "program": "our DFT code", "run_in": "HSE06+D3", "as_run": ["Our DFT code calculated the response to a field and the vibrations at Γ by perturbation theory in HSE06+D3, for the relaxed crystal."], "by_quantity": ["birefringence: HSE06+D3, of the electrons alone, at long wavelengths; in size", "refractive index: HSE06+D3, of the electrons alone, at long wavelengths"], "in_general": "Perturbation theory gives the electronic permittivity and, except in most magnets, the Born charges. Where it can't take the ground state's functional, another stands in. Harmonic vibrations give the ions' part. Against measurements, r²SCAN's electronic permittivity was typically 5% off (HSE06's 2%), at worst 31% high or 66% low, and the top frequency 3%. Across 120 crystals, r²SCAN's static permittivity was typically 4% off below 20, and 21% above. Our DFT code gives the electrons' response and force constants. A repeat uses VASP. Our own scripts take slopes where runs give only forces or Berry phases, impose symmetry and sum rules, find the modes, and apply Gonze and Lee's formulas."}, "notes": ["Our DFT code calculated the response to a field and the vibrations at Γ by perturbation theory in HSE06+D3, for the relaxed crystal."], "values": {"electronic_permittivity": 2.76, "static_permittivity": 7.2, "refractive_index": 1.662, "birefringence": 0, "lowest_optical_vibration_at_Γ_in_cm⁻¹": 102, "highest_vibration_at_Γ_without_the_longitudinal_shift_in_cm⁻¹": 102, "highest_vibration_at_Γ_with_the_longitudinal_shift_in_cm⁻¹": 164}, "structure": {"cell": {"a": 4.069}, "sites": [["Cs", "1a", 0, 0, 0], ["Cl", "1b", 0.5, 0.5, 0.5]], "relaxed_in": "HSE06+D3", "starting_structure": "a measured one from the Crystallography Open Database"}, "notes_on_the_results": {"notes": ["Electronic permittivity ε∞, with the ions held: 2.76. Well below the gap and above the vibrations, the mean gives a refractive index of 1.662.", "Born charges in e, as means over directions: Cs +1.33, Cl −1.33.", "Static permittivity, with the ions free and the cell held: 7.20. The ions' part comes from the vibration at 102 cm⁻¹, whose kinetic energy is 79% Cl and 21% Cs.", "Optical vibrations at Γ, without the longitudinal shift, in cm⁻¹: 102* (×3). Those marked * are infrared-active. With the field that a long polar wave brings, the highest frequency in any direction is 164 cm⁻¹."]}, "run_times": {"this_calculation": ["Our DFT code, HSE06+D3 DFPT Γ-point phonons with their ground state (2 atoms, 128 k-points): 25 s on 16 vCPUs (Intel Xeon).", "Our DFT code, HSE06 single point (2 atoms, 32 k-points): 3 s on 16 vCPUs (Intel Xeon).", "Our DFT code, HSE06 DFPT permittivity and Born charges with their ground state (2 atoms, 32 k-points, 32-point k-mesh for the field's response in a reduced basis, 3×3×3 k-mesh for the exact exchange in that response): 21 s on 16 vCPUs (Intel Xeon).", "Together these used 13 vCPU-minutes."]}}